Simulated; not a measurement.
{"compound": "Os(C7H10)(C6H6)", "formula": "C13H16Os", "g_per_mol": 362.5, "ligands_with_charges_guessed_from_their_bond_lengths": {"C7H10": "CC1=CCCC=C1, bound by 4 C in the start", "C6H6": "c1ccccc1, bound by 6 C in the start"}, "crystal": "This packing is hypothetical. The start is the measured structure of Ru(C7H10)(C6H6) (at 150 K, Jipa et al., 2011, doi:10.1039/c0jm02652b; COD 7205559), with its Ru replaced by Os. A real crystal of the compound, if there is one, may pack or join in another way, which would probably make it less volatile. As it's used here, it's in P2_12_12_1 and is made of molecules, with 4 C13H16Os in a primitive cell.", "method": "Plane-wave PAW DFT in VASP 6.6.1, at 520 eV, without spin–orbit coupling. rev-vdW-DF2 relaxed the crystal, with its cell and in its starting symmetry unless a mode at Γ proved clearly unstable, and the free molecule. r²SCAN-D4, r²SCAN+rVV10 and, in all but the dearest crystals, PBE0-D4 are single points on those structures. The compound is taken to stay this crystal and to evaporate whole: melting, other crystal forms, the loss of a ligand and decomposition weren't calculated, so a value doesn't show that it can be sublimed. Each molecule is in a cube that keeps it over 9 Å from its images, with a dipole correction. The crystal's k-mesh is 2×2×2 for its energies, in a primitive cell of 7.8×10.9×12.2 Å, and repeats over at least 10.5 Å for its relaxation. PBE0's exact exchange is cut off at 7 Å in both phases. No larger or smaller molecule was tried in the vapour. Every method shares rev-vdW-DF2's harmonic vibrations. The crystal has no thermal expansion or disorder, which overstates the entropy of sublimation and the pressure. The gas is ideal, with one conformer and any mirror image. Above its melting point the real pressure is the liquid's, which is lower. The vibrations come from finite differences, of 0.007 Å in the gas and 0.007 Å in the crystal, in a cell of 240 atoms at one k-point, with Phonopy and no dipole–dipole correction. Imaginary modes count as real, and none as under 8 cm⁻¹. By our own approximation, each group that can turn has a weak further spring, so that its entropy tends to a free rotor's and doesn't grow without limit.", "known_errors": ["In a check against measurements, rev-vdW-DF2 met our marks for enthalpies and temperatures, but missed our mark for changes between like compounds. They're mostly halides, carbonyls, cyclopentadienyls and β-diketonates, with no amide or alkoxide. Some vibrations, single points and gases' shapes were redone after its first scores.", "On 69 measured crystals the enthalpy's mean error was 13% in rev-vdW-DF2, 13% in r²SCAN-D4, 19% in r²SCAN+rVV10 and 11% in PBE0-D4, with biases of +8%, +3%, +17% and +3%. Part of that is the measurements', as two of one compound differ by 13% on average, in the 39 that have several. In rev-vdW-DF2 the change between 92 like pairs was off by 14 kJ/mol (81% of its mean size), with the right sign in 40 of the 53 changes of 10 kJ/mol or more.", "On 29, the kelvins at which a measured pressure is reached were off by 8%, 12%, 8% and 12%, in that order of methods, and the pressures by a mean 1.0, 1.6, 1.0 and 1.7 powers of ten. For the 16 metal-organics, hypothetical packings included, log10 of the calculated pressure over the measured one averaged +1.2, +1.9, +0.1 and +2.4, and 9 M(acac)3's entropies of sublimation were 12 to 20% too high, which r²SCAN+rVV10's high enthalpies offset.", "Hypothetical packings were off by 24% in 25 enthalpies and 15% in 6 temperatures, in rev-vdW-DF2. The worst temperature, ZrBr4's, was off by -44%.", "A second DFT program, our DFT code, repeated 44 early crystals' static energies on the same structures. It differed by a mean 1.5% in r²SCAN+rVV10, but was always lower in rev-vdW-DF2: by 4 to 7% for compounds with carbon, and by up to 18% for halides.", "In small crystals, 680 eV (six tested) or finer grids (five) moved the static energies by 0.6% at most. Another 3 Å on the least vacuum and the mesh's least repeat (eleven) moved them by up to 0.3%, or 2% in SbI3. A larger cell for the vibrations moved six crystals' entropies by up to 1.6%, and their lowest optical modes by up to 7%, but in 39 whose first cell had forces of over 0.04 eV/Å it moved the entropy by up to 6%, and in 17 of those a low mode by 10 to 58%. ", "For a random 30 early molecules of over 35 atoms, a longer search of the gas's shapes, from another seed, gained at most 0.6 kJ/mol (0.3% of the static energy). "], "spin": {"net_unpaired_electrons": "0", "about": "No other spin of the crystal's own molecule was calculated."}, "sublimation": [{"change": "Os(C7H10)(C6H6), crystal → Os(C7H10)(C6H6), gas", "static_energy_kJ_per_mol": {"rev-vdW-DF2": 102.1, "r²SCAN-D4": 93.3, "r²SCAN+rVV10": 107.8, "PBE0-D4": 92.8, "range": "15.0 kJ/mol, 15% of their mean size"}, "enthalpy_at_298_K_kJ_per_mol": {"rev-vdW-DF2": 96.7, "r²SCAN-D4": 87.9, "r²SCAN+rVV10": 102.4, "PBE0-D4": 87.4, "range": "15.0 kJ/mol, 16% of their mean size"}, "entropy_at_298_K_and_1_bar_J_per_mol_K": 210, "zero_point_change_kJ_per_mol": -3.3}], "vapour_pressure_over_the_crystal": {"°C": [25, 50, 100, 150], "log10_Pa": {"r²SCAN-D4": [0.6, 1.8, 3.7, 5.1], "r²SCAN+rVV10": [-1.9, -0.6, 1.6, 3.3], "PBE0-D4": [0.7, 1.9, 3.7, 5.2]}, "K_at_which_it_is_133_Pa_(1_Torr)": {"rev-vdW-DF2": 365, "r²SCAN-D4": 331, "r²SCAN+rVV10": 386, "PBE0-D4": 329, "range": "57 K, 16% of their mean size"}}, "parts_of_the_first_static_energy_kJ_per_mol": {"parting_the_rigid_molecules_in_rev-vdW-DF2": 105.4, "their_relaxing_in_the_gas_in_rev-vdW-DF2": -3.3, "the_D4_term_of_r²SCAN-D4": 61.3, "the_D4_term_of_PBE0-D4": 101.9}, "in_rev-vdW-DF2": {"mean_bonds_Å": {"relaxed_crystal": {"Os–C": 2.211}, "gas": {"Os–C": 2.207}}, "crystal": {"density_g_per_cm3": 2.325, "short_contacts_between_molecules_Å": {"H···H": 2.08, "C···H": 2.69, "C···C": 3.57}, "lowest_optical_modes_at_Γ_cm-1": "20 24 32 33 36 37 41 43 44 45 51 53", "space_group": "P2_12_12_1", "hall_symbol": "P 2ac 2ab", "cell_Å_and_degrees": [7.765, 10.925, 12.207, 90.0, 90.0, 90.0], "fractional_sites": "Os 0.8992 0.0109 0.0228; C 0.0718 0.8166 0.8525; C 0.1527 0.9173 0.2013; C 0.0554 0.8010 0.1667; C 0.1425 0.0123 0.1104; C 0.8294 0.2081 0.0230; C 0.7290 0.1486 0.1059; C 0.8227 0.1656 0.9126; C 0.6279 0.0448 0.0792; C 0.7190 0.0623 0.8850; C 0.6249 0.0004 0.9686; C 0.9691 0.8215 0.0560; C 0.1692 0.9751 0.9977; C 0.0714 0.8691 0.9661; H 0.9449 0.7767 0.8334; H 0.1679 0.7423 0.8457; H 0.1027 0.8866 0.7904; H 0.2894 0.8965 0.2214; H 0.0963 0.9564 0.2766; H 0.9581 0.7752 0.2286; H 0.1449 0.7222 0.1605; H 0.1935 0.1028 0.1322; H 0.9150 0.2836 0.0449; H 0.7381 0.1794 0.1906; H 0.9022 0.2097 0.8504; H 0.5566 0.9962 0.1430; H 0.7165 0.0278 0.8009; H 0.5517 0.9180 0.9495; H 0.8763 0.7504 0.0319; H 0.2433 0.0275 0.9377"}, "gas": {"Os(C7H10)(C6H6)": {"search": "The learned potential OrbMol-v2 relaxed 16 shaken starts, with any groups turned, and no other isomer tried. DFT relaxed the shape that it has in the crystal's start, and the potential's lowest. They ended within 0.3 kJ/mol. One ring was then turned halfway to its next atom and it was relaxed again, which gained under 0.3 kJ/mol, if anything.", "ligand_atoms_at_bonding_distance": "Os has 10 C", "dipole_D": 1.42, "symmetry_within_0.3_Å": {"symmetry_number": 1, "is_chiral": true}, "lowest_modes_cm-1": "28 96 107 126 174 208 239 304 315 343 351 382", "structure_Å": "Os -0.022 -0.043 -0.163; C -2.014 1.281 2.068; C 1.704 -1.138 2.169; C 1.729 0.388 2.365; C 0.498 -1.526 1.324; C -0.836 -1.050 -2.020; C 0.583 -1.069 -2.050; C -1.517 0.186 -1.780; C 1.339 0.138 -1.909; C -0.782 1.411 -1.724; C 0.637 1.374 -1.750; C 0.554 1.021 1.630; C -0.798 -0.954 1.632; C -0.780 0.471 1.798; H -1.929 2.286 1.626; H -2.162 1.411 3.155; H -2.916 0.795 1.662; H 1.670 -1.664 3.143; H 2.621 -1.480 1.663; H 2.668 0.816 1.978; H 1.687 0.651 3.440; H 0.486 -2.576 1.003; H -1.396 -1.984 -2.077; H 1.106 -2.024 -2.122; H -2.605 0.199 -1.692; H 2.428 0.114 -1.908; H -1.301 2.356 -1.555; H 1.201 2.295 -1.593; H 0.595 2.118 1.569; H -1.737 -1.516 1.640"}}}, "run_times": ["r²SCAN single point on a molecule, to choose its spin, in VASP (30 atoms): 59 s on 16 vCPUs (AMD EPYC).", "rev-vdW-DF2 relaxation of a crystal and its cell in VASP (120 atoms): 1,029 s on 16 vCPUs (AMD EPYC).", "rev-vdW-DF2 force constants of a crystal by finite differences in VASP, 5 runs (240 atoms): 2,530 to 4,693 s each on 32 vCPUs (AMD EPYC, Intel Xeon).", "phonons and free energies from the force constants, in Phonopy (120 atoms): 4 s on 4 vCPUs (Intel Xeon).", "single points on a crystal, up to r²SCAN+rVV10, in VASP (120 atoms): 240 s on 16 vCPUs (AMD EPYC).", "single points on a crystal, up to PBE0, in VASP (120 atoms): 1,768 s on 16 vCPUs (AMD EPYC).", "rev-vdW-DF2 single point on a molecule in its crystal's shape, in VASP (30 atoms): 98 s on 16 vCPUs (Intel Xeon).", "a search of a molecule's shapes, with the learned potential OrbMol-v2 (30 atoms): 68 s on 8 vCPUs (AMD EPYC).", "rev-vdW-DF2 relaxation of a molecule in VASP, 3 runs (30 atoms): 624 to 1,288 s each on 16 vCPUs (AMD EPYC).", "rev-vdW-DF2 force constants of a molecule by finite differences in VASP, 4 runs (30 atoms): 1,365 to 2,964 s each on 16 vCPUs (AMD EPYC).", "single points on a molecule, up to r²SCAN+rVV10, in VASP (30 atoms): 228 s on 16 vCPUs (AMD EPYC).", "single points on a molecule, up to PBE0, in VASP (30 atoms): 145 s on 16 vCPUs (AMD EPYC)."]}